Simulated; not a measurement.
{"formula": "Ge5Te4S", "space_group": "Imm2", "property": "surface energy and band edges", "of": {"face": "(1 4 1)", "terminations": ["Ge, with Te at 0.16 Å and Ge at 0.38 Å beneath it as cut", "Te, with Ge at 0.13 Å and Te at 0.57 Å beneath it as cut"]}, "method": {"name": "r²SCAN+rVV10 on a slab", "program": "dft"}, "notes": ["The cut breaks 11.7 Ge–Te (2.77 to 3.20 Å) and 2.1 Ge–S (2.54 to 2.78 Å) bonds per nm², for the two new faces together.", "The slab's two sides differ, so its energy and stress are their means, and any pair of numbers is in the order of the terminations.", "The slab is bare and stoichiometric. A learned potential (PET-OMat) chose its cut.", "The values leave out spin–orbit coupling."], "caution": "Some of these results are doubtful; see the notes after them.", "structure": {"cell": {"a": 4.07, "b": 29.217, "c": 4.345}, "sites": [["Ge", "2a", 0, 0, 0], ["Ge", "4d", 0, 0.2, 0.0633], ["Ge", "4d", 0, 0.4055, 0.0676], ["Te", "4d", 0, 0.099, 0.1328], ["Te", "4d", 0, 0.3021, 0.1307], ["S", "2b", 0, 0.5, 0.1501]], "relaxed_in": "r²SCAN+rVV10", "starting_structure": "a calculated one from the Alexandria database", "slab": {"atoms": 60, "thickness_A": 16.5, "surface_cell": {"a": 5.95, "b": 15.98, "gamma": 80.7}}}, "values": {"mean_surface_energy_J_per_m2": null, "ionisation_energy_eV": null, "electron_affinity_eV": null}, "ground_state": {"method": "r²SCAN+rVV10", "program": "dft", "energy_above_hull_meV_per_atom": 73, "magnetic_order": "none"}, "notes_on_the_results": {"notes": ["As cut, the slab seems to have an electric field inside, from a polar cut or from charge that passes between its sides, and it wasn't relaxed. Another termination of this face needn't have one. Such a field tilts a slab's levels, and makes its energy depend on its thickness. So its figures are unreliable, and none is given as a value.", "The remaining notes are on the crystal's structure and ground state.", "In r²SCAN+rVV10, a gap as narrow as this crystal's is often half the real one, or less."], "on_the_method": {"known_error": "None applies, since it gives no value."}}, "run_times": {"this_property": ["The learned potential PET-OMat, first guess at the structure, which DFT may not use (10 atoms): 8 s on 4 vCPUs (Intel Xeon).", "The learned potential PET-OMat, screening and relaxations of candidate slabs, 5 runs (at most 128 atoms): from 59 s (1 face) to 4.4 min (14 faces) on 16 vCPUs (AMD EPYC), summing to 11 min.", "r²SCAN+rVV10 single point, 25 runs: from 11 s (10 atoms, 119 k-points) to 8.2 min (120 atoms, 20 k-points, cell with vacuum) on 16 vCPUs (AMD EPYC), summing to 42 min.", "r²SCAN+rVV10 single point, 5 runs (10 atoms): from 10 s (16 k-points, cell with vacuum) to 33 s (120 k-points) on 4 vCPUs (AMD EPYC), summing to 86 s.", "r²SCAN+rVV10 single point, 6 runs: from 12 s (10 atoms, 49 k-points, cell with vacuum) to 1.9 min (10 atoms, 120 k-points) on 4 vCPUs, summing to 5.7 min.", "r²SCAN+rVV10 relaxation in a fixed cell, 2 runs (10 atoms, 36 k-points, cell with vacuum): 27 s (8 steps) and 44 s (6 steps) on 4 vCPUs.", "r²SCAN+rVV10 relaxation in a fixed cell, 6 runs (cell with vacuum): from 12 s (10 atoms, 36 k-points, 6 steps) to 2.1 min (90 atoms, 6 k-points, 8 steps) on 16 vCPUs (AMD EPYC), summing to 4.8 min.", "r²SCAN+rVV10 single point with band energies, 4 runs (cell with vacuum): from 29 s (20 atoms, 49 k-points, bands at 39 k-points) to 3.4 min (90 atoms, 7 k-points, bands at 15 k-points) on 16 vCPUs (AMD EPYC), summing to 4.9 min.", "r²SCAN+rVV10 single point with band energies (10 atoms, 81 k-points, bands at 1 k-point): 13 s on 4 vCPUs (AMD EPYC).", "HSE06 single point with band energies (10 atoms, 81 k-points, bands at 6 k-points): 3.6 min on 16 vCPUs (Intel Xeon).", "HSE06 single point, 4 runs (cell with vacuum): from 18 s (10 atoms, 16 k-points) to 4.4 min (60 atoms, 4 k-points) on 16 vCPUs (AMD EPYC), summing to 5.5 min.", "Together these used 20 vCPU-hours.", "These runs were for 10 cuts of its faces together."]}}